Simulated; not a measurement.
{"formula": "Pb2SnS3", "space_group": "Imm2", "property": "spin–orbit splittings at the band edges", "method": {"name": "r²SCAN with spin–orbit coupling", "program": "dft", "known_error": "In our tests on 11 semiconductors with no atom heavier than tellurium, r²SCAN's split-off energies were typically 5% under the measured ones (in Carrier and Wei, arXiv:cond-mat/0403409), while its gaps are usually too narrow, and its spin splittings have had only one test against measurement (Sakano et al., arXiv:1205.3005)."}, "notes": ["The bands, and so the gap, were made self-consistent with spin–orbit coupling, with no atom moved.", "The remaining notes are on the crystal's structure and ground state.", "Without spin–orbit coupling, the gap in r²SCAN+rVV10 of a compound of Pb, Bi or Po can be far wider than the real one, as it is in PbTe and Bi₂Te₃.", "With spin–orbit coupling a gap in r²SCAN+rVV10 is usually too narrow, so it needn't be nearer the real one than the gap without."], "values": {"r²SCAN_gap_without_the_coupling_eV": 0.21, "r²SCAN_gap_with_the_coupling_eV": 0.0}, "structure": {"cell": {"a": 5.892, "b": 12.486, "c": 4.178}, "sites": [["Pb", "4d", 0, 0.3328, 0], ["Sn", "2a", 0, 0, 0.0127], ["S", "2b", 0, 0.5, 0.4853], ["S", "4d", 0, 0.1616, 0.4789]], "relaxed_in": "r²SCAN+rVV10", "starting_structure": "a calculated one from the Alexandria database"}, "ground_state": {"method": "r²SCAN+rVV10", "program": "dft", "energy_above_hull_meV_per_atom": 35, "magnetic_order": "none"}, "notes_on_the_results": {"notes": ["With the coupling any gap is under 0.05 eV in this functional, so there are no band edges to tell of.", "HSE06 with the coupling keeps a gap, of 0.06 eV."]}, "run_times": {"this_property": ["r²SCAN single point, 2 runs (6 atoms): 9 s (64 k-points) and 11 s (243 k-points) on 4 vCPUs (Intel Xeon).", "r²SCAN single point with band energies, 2 runs (6 atoms, 144 k-points): 17 s (bands at 10 k-points) and 32 s (bands at 163 k-points) on 4 vCPUs (Intel Xeon).", "r²SCAN+SOC single point with band energies (6 atoms, 120 k-points, with a search for the band edges over many further k-points): 68 s on 16 vCPUs (Intel Xeon).", "Together these used 23 vCPU-minutes."]}}